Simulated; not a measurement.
{"formula": "DyCu2Si2", "space_group": "I4/mmm", "property": "relaxed structure and formation energy", "method": {"name": "r²SCAN", "program": "our DFT code", "known_error": "On compounds of trivalent lanthanides with 4f in the core in our tests, it missed measured volumes by 1.5% and five formation enthalpies by 0.1 eV per atom on average. Its competing phases and elements may have used one too. Put on one zero, their energies agreed within 0.13 meV per atom in nine of ten, but about one magnetic run in fifty ended in another state."}, "notes": ["A learned potential took the relaxation's first steps, and DFT finished it. No distortion of lower symmetry was looked for, except any that an order of spins or orbitals brings, so the crystal may be unstable against one.", "The hull is built from a list of measured and predicted phases of these elements, in the same method. Most of those were relaxed by a learned potential and then loosely by DFT, which in a few left the potential's cell as it was.", "The states at the Fermi level are averaged over about 0.1 eV.", "Our list of phases has no other structure of this formula, so none was compared.", "Dy is calculated as trivalent, with its 4f electrons held in the core, so their moment and levels are left out. Its PAW file is pslibrary's, regenerated with an added f projector that was set by agreement with VASP."], "values": {"formation_energy_eV_per_atom": -0.639, "energy_above_hull_meV_per_atom": 0, "band_gap_eV": 0.0, "states_at_fermi_level_per_eV_per_atom": 0.23, "unenhanced_sommerfeld_coefficient_mJ_per_K2_per_mol_of_atoms": 0.54, "density_g_per_cm3": 7.42, "volume_Å3_per_atom": 15.48, "magnetic_order_without_4f_moments": "none", "dimensions_of_bonding": 3, "is_polar": false, "nearest_neighbours_Å": {"Si–Si": 2.34, "Cu–Si": 2.37, "Dy–Si": 3.03}, "neighbours": {"Dy": "8 Si at 3.03 Å and 8 Cu at 3.17 Å", "Cu": "4 Si at 2.37 Å, 4 Cu at 2.80 Å and 4 Dy at 3.17 Å", "Si": "1 Si at 2.34 Å, 4 Cu at 2.37 Å and 4 Dy at 3.03 Å"}, "shortest_distances_of_other_pairs_Å": {"Dy–Dy": 3.95}, "lowest_mixture_of_other_formulas": [{"formula": "Dy3Cu4Si4", "space_group": "Immm", "share_of_atoms": 0.733, "formation_energy_eV_per_atom": -0.686, "structure_is_from": "the Materials Project"}, {"formula": "Cu4Si", "space_group": "P2_13", "share_of_atoms": 0.167, "formation_energy_eV_per_atom": -0.081, "structure_is_from": "our own calculations"}, {"formula": "Si", "share_of_atoms": 0.1}], "energy_above_that_mixture_meV_per_atom": -122}, "structure": {"cell": {"a": 3.954, "c": 9.9}, "sites": [["Dy", "2a", 0, 0, 0], ["Cu", "4d", 0, 0.5, 0.25], ["Si", "4e", 0, 0, 0.3817]], "relaxed_in": "r²SCAN", "before_relaxation": {"source": "a calculated one from the Materials Project", "space_group": "I4/mmm", "cell": {"a": 3.947, "c": 9.929}, "sites": [["Dy", "2a", 0, 0, 0], ["Cu", "4d", 0, 0.5, 0.25], ["Si", "4e", 0, 0, 0.3821]]}}, "measured": ["The measured magnetic order of its Dy atoms is antiferromagnetic, with the cell doubled along a and c, by neutron diffraction (quoted by Leciejewicz et al., Journal of Magnetism and Magnetic Materials, 1986). The calculation holds the 4f electrons of Dy in the core, and so leaves out their moments.", "A real order can be non-collinear, or repeat over a longer distance than any of the few arrangements that are calculated."], "notes_on_the_results": {"notes": ["The formation energy is relative to hcp Dy (with weak ferromagnetic 5d moments in r²SCAN; another order or stacking of that metal may lie slightly lower), fcc Cu and diamond Si.", "The relaxed crystal is itself among the listed phases, one from the Materials Project, and the Materials Project or the COD lists a sample in its space group.", "Formation energies here have false steps from one lanthanide to the next. The energy above the hull mostly cancels these steps. These calculations overstate the lanthanides' contraction. In our r²SCAN tests against measured cells, insulators' volumes were typically 2% too large with Pr or Nd and 1 to 2% too small with Dy to Tm, against 0.5% too large with Y, La or Lu.", "No lower state came from starting with parallel spins."]}, "run_times": {"relaxation_and_ground_state": ["The learned potential PET-OMat, first guess at the structure, which DFT may not use (5 atoms): 10 s on 4 vCPUs (Intel Xeon).", "Our DFT code, r²SCAN single point, 5 runs (5 atoms): from 5 s (400 k-points, light settings) to 9 s (1,125 k-points) on 4 vCPUs (AMD EPYC), summing to 34 s.", "Our DFT code, r²SCAN relaxation, 2 runs (5 atoms, 5 steps): 8 s (512 k-points) and 14 s (1,125 k-points) on 4 vCPUs (AMD EPYC).", "Our DFT code, r²SCAN single point with band energies (5 atoms, 576 k-points, bands at 284 k-points): 9 s on 4 vCPUs (AMD EPYC).", "Together these used 5.0 vCPU-minutes."]}}